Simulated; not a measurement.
{"formula": "Ca11Mg9Zn4", "space_group": "Cmmm", "property": "plasma frequency and Fermi velocity", "method": {"name": "r²SCAN", "program": "The DFT code and BoltzTraP2 26.3.1", "known_error": "In our tests on 28 metals, its plasma frequencies missed the measured ones by 13% in the median and were mostly too high, most of all in the magnets Fe and FeSn, at 1.7 and 2.6 times the measured."}, "notes": ["BoltzTraP2 interpolated the bands from 7029 irreducible k-points. The sums over the Fermi surface are at 300 K, without spin–orbit coupling. The plasma frequency is Drude's, unscreened. All electrons are taken to have one mean free path λ, which isn't calculated. Correlations that make electrons heavier are left out."], "values": {"plasma_frequency_eV": 3.75, "rms_fermi_velocity_1e5_m_per_s": 4.33, "resistivity_times_mean_free_path_1e-16_ohm_m2": 17.4, "lowest_plasma_frequency_eV": 3.3, "highest_plasma_frequency_eV": 4.17, "resistivity_times_mean_free_path_along_best_axis_1e-16_ohm_m2": 13.6, "resistivity_times_mean_free_path_along_worst_axis_1e-16_ohm_m2": 23.0}, "structure": {"cell": {"a": 15.339, "b": 23.257, "c": 3.866}, "sites": [["Ca", "2a", 0, 0, 0], ["Ca", "4g", 0.3036, 0, 0], ["Ca", "4i", 0, 0.159, 0], ["Ca", "4i", 0, 0.3692, 0], ["Ca", "8p", 0.2431, 0.1711, 0], ["Mg", "2c", 0.5, 0, 0.5], ["Mg", "8q", 0.1041, 0.2639, 0.5], ["Mg", "8q", 0.1487, 0.0708, 0.5], ["Zn", "8q", 0.148, 0.4019, 0.5]], "relaxed_in": "r²SCAN", "starting_structure": "a calculated one from the Alexandria database"}, "ground_state": {"method": "r²SCAN", "program": "dft", "energy_above_hull_meV_per_atom": 42, "magnetic_order": "none"}, "notes_on_the_results": {"notes": ["The plasma frequency is 4.17 eV along c, 3.72 along a and 3.30 along b, with a root mean square of 3.75. On their own k-mesh, these sums have 0.82 states per eV and atom at the Fermi level.", "The resistivity times λ is 13.6 × 10⁻¹⁶ Ω m² along c, 18.1 along a and 23.0 along b, with a harmonic mean of 17.4."]}, "run_times": {"this_property": ["r²SCAN single point with band energies, 20 runs (24 atoms, 64 k-points): from 16 s (bands at 60 k-points) to 5.7 min (bands at 840 k-points) on 16 vCPUs, summing to 46 min.", "BoltzTraP2, band interpolation and Boltzmann transport, 6 runs (24 atoms, 18 bands): from 3 s (60 irreducible k-points) to 47 s (2,520 irreducible k-points) on 4 vCPUs (AMD EPYC), summing to 76 s.", "BoltzTraP2, band interpolation and Boltzmann transport (24 atoms, 18 bands, 7,029 irreducible k-points): 2.9 min on 32 vCPUs (Intel Xeon).", "Together these used 14 vCPU-hours."]}}